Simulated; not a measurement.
{"material": "Ca(001) on TiSi₂(010) (C49 structure)", "family": "metal films on ceramics with which they would react", "design": {"metal": "Ca(001)", "substrate": "C49-TiSi2(010)"}, "interface": "Ca(001) on TiSi₂(010) (C49 structure)", "metal_structure": "fcc", "model": "A clean film on a clean face, at 0 K. It is strained to a common cell with at least six of its atoms to a layer, and never to a smaller one or a multiple of that, even where the two lattices match, so it usually meets the face at many different sites. The work of adhesion is the work to part them, or twice the metal's surface energy if that is less. The contact angle follows from it by the Young–Dupré equation.", "method": "r²SCAN+rVV10 with PAW at 450 eV, in the DFT code. The learned potential PET-MAD searched for the face's reconstruction and the film's placing, and DFT relaxed the lowest that it found, with the ceramic's lower half held and the film's outer layers rigid. There is no dipole correction. Each material's crystal and surface energy, and an insulator's band edges, were calculated once beforehand, and aren't among this design's timed runs.", "check_against_measurements": {"summary": "This method failed its check. On 45 pairs that would react, changes in the work of adhesion were 1.3 J/m² from those of liquid drops, mostly read at second hand, where 0.45 was allowed and predicting none gives 0.94. Under half of the large changes had the right sign. The drops' works were divided by 0.78, for temperature. A real drop lies on the products of its reaction, while this film lies on the unreacted crystal. The angle was not scored, and the height and any barrier are unchecked.", "properties": {}}, "known_limit": "The work to part is the strained film's, while the metal's surface energy is the unstrained one. The contact angle, the cap on the work of adhesion and any interface energy therefore mix the two, and may be biased where the strain changes the film's area by over 5%, as it does in this cell. The size of that bias wasn't calculated.", "caution": "Some of these results are doubtful; see the notes after them.", "work_of_adhesion_J_per_m2": 1.1, "work_to_part_J_per_m2": 1.85, "work_to_part_before_sides_relax_J_per_m2": 2.43, "work_to_part_by_PET_MAD_J_per_m2": 1.76, "given_back_as_sides_relax_J_per_m2": {"film": 0.06, "ceramic": 0.52}, "contact_angle_degrees": 0, "metal_surface_energy_J_per_m2": 0.55, "ceramic_surface_energy_mean_of_both_faces_J_per_m2": 2.02, "first_layer_above_highest_ceramic_atom_angstrom": 1.77, "first_layer_to_nearest_ceramic_atom": {"Ca–Si": {"least_angstrom": 2.82, "mean_angstrom": 2.98, "film_atoms": 8, "film_atoms_near_the_least": 7, "near_means_within_angstrom": 0.35}, "Ca–Ti": {"least_angstrom": 3.04, "mean_angstrom": 3.42, "film_atoms": 8, "film_atoms_near_the_least": 5, "near_means_within_angstrom": 0.35}}, "in_the_top_angstrom_of_a_cell_of_the_bare_face": "1 Si and 1 Ti", "area_angstrom2": 112.9, "film_principal_strains": [-0.0369, -0.048], "angle_as_laid_between_film_shortest_in_plane_bond_and_face_shortest_repeat_degrees": 45.3, "k_mesh": [3, 3, 1], "crystals": ["TiSi₂ is indexed in Cmcm, with a = 3.521 Å, b = 13.469 Å, c = 3.562 Å, as DFT relaxed it. It started from the Materials Project's entry mp-1077503, which PET-MAD relaxed first."], "structure_relaxed_by_PET_MAD": {"cell_angstrom": [[10.564, 0.0, 0.0], [0.0, 10.687, 0.0], [0.0, 0.0, 34.054]], "elements": ["Si", "Si", "Si", "Si", "Si", "Si", "Si", "Si", "Si", "Ti", "Ti", "Ti", "Ti", "Ti", "Ti", "Ti", "Ti", "Ti", "Si", "Si", "Si", "Si", "Si", "Si", "Si", "Si", "Si", "Si", "Si", "Si", "Si", "Si", "Si", "Si", "Si", "Si", "Ti", "Ti", "Ti", "Ti", "Ti", "Ti", "Ti", "Ti", "Ti", "Si", "Si", "Si", "Si", "Si", "Si", "Si", "Si", "Si", "Si", "Si", "Si", "Si", "Si", "Si", "Si", "Si", "Si", "Ti", "Ti", "Ti", "Ti", "Ti", "Ti", "Ti", "Ti", "Ti", "Si", "Si", "Si", "Si", "Si", "Si", "Si", "Si", "Si", "Si", "Si", "Si", "Si", "Si", "Si", "Si", "Si", "Si", "Ti", "Ti", "Ti", "Ti", "Ti", "Ti", "Ti", "Ti", "Ti", "Si", "Si", "Si", "Si", "Si", "Si", "Si", "Si", "Si", "Ca", "Ca", "Ca", "Ca", "Ca", "Ca", "Ca", "Ca", "Ca", "Ca", "Ca", "Ca", "Ca", "Ca", "Ca", "Ca", "Ca", "Ca", "Ca", "Ca", "Ca", "Ca", "Ca", "Ca", "Ca", "Ca", "Ca", "Ca", "Ca", "Ca", "Ca", "Ca"], "positions_angstrom": [[10.559, 0.886, 5.5], [10.559, 4.448, 5.5], [10.559, 8.01, 5.5], [3.516, 0.886, 5.5], [3.516, 4.448, 5.5], [3.516, 8.01, 5.5], [7.037, 0.886, 5.5], [7.037, 4.448, 5.5], [7.037, 8.01, 5.5], [1.756, 2.667, 5.985], [1.756, 6.23, 5.985], [1.756, 9.792, 5.985], [5.278, 2.667, 5.985], [5.278, 6.23, 5.985], [5.278, 9.792, 5.985], [8.799, 2.667, 5.985], [8.799, 6.23, 5.985], [8.799, 9.792, 5.985], [1.758, 0.888, 7.952], [1.758, 4.451, 7.952], [1.758, 8.013, 7.952], [5.279, 0.888, 7.952], [5.279, 4.451, 7.952], [5.279, 8.013, 7.952], [8.801, 0.888, 7.952], [8.801, 4.451, 7.952], [8.801, 8.013, 7.952], [10.562, 2.67, 7.958], [10.562, 6.232, 7.958], [10.562, 9.795, 7.958], [3.519, 2.67, 7.958], [3.519, 6.232, 7.958], [3.519, 9.795, 7.958], [7.04, 2.67, 7.958], [7.04, 6.232, 7.958], [7.04, 9.795, 7.958], [10.563, 0.89, 9.954], [10.563, 4.452, 9.954], [10.563, 8.015, 9.954], [3.52, 0.89, 9.954], [3.52, 4.452, 9.954], [3.52, 8.015, 9.954], [7.042, 0.89, 9.954], [7.042, 4.452, 9.954], [7.042, 8.015, 9.954], [1.761, 2.672, 10.545], [1.761, 6.234, 10.545], [1.761, 9.797, 10.545], [5.282, 2.672, 10.545], [5.282, 6.234, 10.545], [5.282, 9.797, 10.545], [8.804, 2.672, 10.545], [8.804, 6.234, 10.545], [8.804, 9.797, 10.545], [1.764, 0.888, 12.134], [1.764, 4.454, 12.135], [1.772, 8.014, 12.135], [5.284, 0.887, 12.133], [5.284, 4.455, 12.134], [5.285, 8.014, 12.145], [8.804, 0.888, 12.134], [8.805, 4.454, 12.135], [8.795, 8.014, 12.135], [10.568, 2.672, 12.725], [10.567, 6.26, 12.727], [10.567, 9.768, 12.724], [3.547, 2.672, 12.727], [3.518, 6.224, 12.749], [3.517, 9.804, 12.75], [7.023, 2.671, 12.726], [7.052, 6.222, 12.749], [7.052, 9.806, 12.75], [10.568, 0.866, 14.674], [10.568, 4.482, 14.678], [10.567, 8.016, 14.794], [3.532, 0.897, 14.759], [3.533, 4.452, 14.759], [3.51, 8.016, 14.722], [7.038, 0.898, 14.761], [7.036, 4.45, 14.758], [7.062, 8.017, 14.72], [1.787, 2.675, 14.696], [1.763, 6.246, 14.774], [1.761, 9.789, 14.772], [5.285, 2.675, 14.809], [5.284, 6.219, 14.746], [5.283, 9.818, 14.745], [8.782, 2.674, 14.696], [8.807, 6.245, 14.774], [8.809, 9.791, 14.771], [1.752, 0.897, 16.678], [1.758, 4.452, 16.68], [1.74, 8.007, 16.801], [5.28, 0.921, 16.806], [5.283, 4.43, 16.805], [5.284, 8.015, 16.613], [8.817, 0.895, 16.68], [8.811, 4.451, 16.679], [8.832, 8.009, 16.8], [10.568, 2.678, 16.645], [10.561, 5.981, 17.942], [10.563, 10.106, 18.013], [3.238, 2.663, 17.975], [3.547, 6.258, 17.204], [3.539, 9.776, 17.139], [7.348, 2.661, 17.994], [7.023, 6.257, 17.175], [7.029, 9.779, 17.118], [15.853, 13.426, 20.048], [13.197, 10.762, 19.756], [15.775, 18.574, 19.665], [13.074, 15.906, 19.773], [10.526, 13.261, 19.471], [18.481, 10.715, 19.746], [10.612, 18.706, 20.036], [18.598, 15.957, 19.763], [18.525, 13.342, 22.828], [15.84, 10.652, 22.849], [18.439, 18.688, 22.844], [15.841, 16.041, 22.868], [13.16, 13.343, 22.841], [10.559, 10.689, 22.818], [13.247, 18.687, 22.861], [10.558, 16.004, 22.851], [15.839, 13.345, 25.78], [13.198, 10.673, 25.78], [15.839, 18.688, 25.78], [13.198, 16.017, 25.78], [10.556, 13.345, 25.78], [18.48, 10.673, 25.78], [10.556, 18.688, 25.78], [18.48, 16.017, 25.78], [18.48, 13.345, 28.554], [15.839, 10.673, 28.554], [18.48, 18.688, 28.554], [15.839, 16.017, 28.554], [13.198, 13.345, 28.554], [10.556, 10.673, 28.554], [13.198, 18.688, 28.554], [10.556, 16.017, 28.554]]}, "structure_relaxed_by_DFT": {"cell_angstrom": [[10.564, 0.0, 0.0], [0.0, 10.687, 0.0], [0.0, 0.0, 34.054]], "elements": ["Si", "Si", "Si", "Si", "Si", "Si", "Si", "Si", "Si", "Ti", "Ti", "Ti", "Ti", "Ti", "Ti", "Ti", "Ti", "Ti", "Si", "Si", "Si", "Si", "Si", "Si", "Si", "Si", "Si", "Si", "Si", "Si", "Si", "Si", "Si", "Si", "Si", "Si", "Ti", "Ti", "Ti", "Ti", "Ti", "Ti", "Ti", "Ti", "Ti", "Si", "Si", "Si", "Si", "Si", "Si", "Si", "Si", "Si", "Si", "Si", "Si", "Si", "Si", "Si", "Si", "Si", "Si", "Ti", "Ti", "Ti", "Ti", "Ti", "Ti", "Ti", "Ti", "Ti", "Si", "Si", "Si", "Si", "Si", "Si", "Si", "Si", "Si", "Si", "Si", "Si", "Si", "Si", "Si", "Si", "Si", "Si", "Ti", "Ti", "Ti", "Ti", "Ti", "Ti", "Ti", "Ti", "Ti", "Si", "Si", "Si", "Si", "Si", "Si", "Si", "Si", "Si", "Ca", "Ca", "Ca", "Ca", "Ca", "Ca", "Ca", "Ca", "Ca", "Ca", "Ca", "Ca", "Ca", "Ca", "Ca", "Ca", "Ca", "Ca", "Ca", "Ca", "Ca", "Ca", "Ca", "Ca", "Ca", "Ca", "Ca", "Ca", "Ca", "Ca", "Ca", "Ca"], "positions_angstrom": [[10.559, 0.886, 5.5], [10.559, 4.448, 5.5], [10.559, 8.01, 5.5], [3.516, 0.886, 5.5], [3.516, 4.448, 5.5], [3.516, 8.01, 5.5], [7.037, 0.886, 5.5], [7.037, 4.448, 5.5], [7.037, 8.01, 5.5], [1.756, 2.667, 5.985], [1.756, 6.23, 5.985], [1.756, 9.792, 5.985], [5.278, 2.667, 5.985], [5.278, 6.23, 5.985], [5.278, 9.792, 5.985], [8.799, 2.667, 5.985], [8.799, 6.23, 5.985], [8.799, 9.792, 5.985], [1.758, 0.888, 7.952], [1.758, 4.451, 7.952], [1.758, 8.013, 7.952], [5.279, 0.888, 7.952], [5.279, 4.451, 7.952], [5.279, 8.013, 7.952], [8.801, 0.888, 7.952], [8.801, 4.451, 7.952], [8.801, 8.013, 7.952], [10.562, 2.67, 7.958], [10.562, 6.232, 7.958], [10.562, 9.795, 7.958], [3.519, 2.67, 7.958], [3.519, 6.232, 7.958], [3.519, 9.795, 7.958], [7.04, 2.67, 7.958], [7.04, 6.232, 7.958], [7.04, 9.795, 7.958], [10.563, 0.89, 9.954], [10.563, 4.452, 9.954], [10.563, 8.015, 9.954], [3.52, 0.89, 9.954], [3.52, 4.452, 9.954], [3.52, 8.015, 9.954], [7.042, 0.89, 9.954], [7.042, 4.452, 9.954], [7.042, 8.015, 9.954], [1.761, 2.672, 10.545], [1.761, 6.234, 10.545], [1.761, 9.797, 10.545], [5.282, 2.672, 10.545], [5.282, 6.234, 10.545], [5.282, 9.797, 10.545], [8.804, 2.672, 10.545], [8.804, 6.234, 10.545], [8.804, 9.797, 10.545], [1.763, 0.888, 12.129], [1.764, 4.456, 12.131], [1.765, 8.015, 12.131], [5.28, 0.888, 12.129], [5.28, 4.456, 12.131], [5.28, 8.015, 12.137], [8.798, 0.888, 12.129], [8.798, 4.456, 12.13], [8.796, 8.015, 12.13], [10.562, 2.672, 12.681], [10.563, 6.252, 12.702], [10.563, 9.779, 12.7], [3.536, 2.672, 12.703], [3.516, 6.229, 12.713], [3.515, 9.801, 12.711], [7.025, 2.673, 12.702], [7.044, 6.229, 12.712], [7.046, 9.801, 12.71], [10.563, 0.873, 14.662], [10.563, 4.472, 14.662], [10.564, 8.015, 14.787], [3.533, 0.891, 14.746], [3.533, 4.454, 14.75], [3.496, 8.016, 14.707], [7.028, 0.892, 14.744], [7.028, 4.454, 14.748], [7.065, 8.015, 14.702], [1.777, 2.673, 14.669], [1.761, 6.246, 14.753], [1.759, 9.784, 14.75], [5.28, 2.675, 14.799], [5.28, 6.214, 14.717], [5.28, 9.818, 14.706], [8.784, 2.673, 14.668], [8.801, 6.246, 14.75], [8.802, 9.784, 14.748], [1.744, 0.899, 16.633], [1.748, 4.448, 16.634], [1.744, 8.009, 16.768], [5.277, 0.913, 16.764], [5.277, 4.438, 16.773], [5.285, 8.024, 16.544], [8.819, 0.902, 16.632], [8.814, 4.446, 16.634], [8.821, 8.008, 16.764], [10.564, 2.676, 16.588], [10.559, 5.952, 17.937], [10.558, 10.121, 17.984], [3.205, 2.662, 17.963], [3.539, 6.253, 17.193], [3.531, 9.785, 17.122], [7.376, 2.661, 17.986], [7.025, 6.249, 17.157], [7.036, 9.79, 17.082], [15.848, 13.399, 20.009], [13.167, 10.761, 19.748], [15.791, 18.596, 19.585], [13.069, 15.899, 19.769], [10.522, 13.268, 19.406], [18.497, 10.713, 19.733], [10.587, 18.708, 20.001], [18.596, 15.947, 19.759], [18.517, 13.338, 22.801], [15.838, 10.635, 22.81], [18.423, 18.684, 22.809], [15.838, 16.048, 22.827], [13.16, 13.338, 22.812], [10.554, 10.68, 22.801], [13.253, 18.684, 22.82], [10.554, 16.002, 22.822], [15.839, 13.342, 25.753], [13.198, 10.671, 25.753], [15.839, 18.686, 25.753], [13.198, 16.014, 25.753], [10.557, 13.342, 25.753], [18.48, 10.671, 25.753], [10.557, 18.686, 25.753], [18.48, 16.014, 25.753], [18.48, 13.342, 28.527], [15.839, 10.671, 28.527], [18.48, 18.686, 28.527], [15.839, 16.014, 28.527], [13.198, 13.342, 28.527], [10.557, 10.671, 28.527], [13.198, 18.686, 28.527], [10.557, 16.014, 28.527]]}, "work_of_adhesion_is_capped": "The calculated work to part is larger than the metal's own work of cohesion, so the work of adhesion is the latter. The work to part is the interface's, and a margin of under about 0.1 J/m² doesn't settle which would break first.", "notes_on_the_results": {"warnings": ["The ceramic's top, from which the height is taken, is at its highest Si, and 0.83 Å above the bare face's. Of the atoms in its outer 1 Å, 4 of 9 Si have risen by 0.78 to 0.83 Å, 1 of 9 Si has sunk by 0.57 Å and 1 of 9 Ti has sunk by 0.13 Å. The rest have kept their heights within 0.1 Å.", "By PET-MAD's energies of known phases, these two would react, by 0.34 eV an atom. This is their contact before any new phase has grown."]}, "run_times": ["search of a film's placings with PET-MAD (140 atoms): 99 s on 16 vCPUs (AMD EPYC).", "r²SCAN+rVV10 relaxation of a slab, 5 runs (32 to 140 atoms): 39 to 584 s each on 16 vCPUs (AMD EPYC, Intel Xeon)."]}